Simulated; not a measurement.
{"formula": "Co3GeN", "space_group": "Cmcm", "property": "a calculation that gave no result", "of": {"calculation": "magnetocrystalline anisotropy", "settings": {"functional": "r2SCAN", "self-consistent": false}}, "method": {"name": "magnetocrystalline anisotropy, for the crystal as relaxed in r²SCAN", "program": "dft"}, "notes": ["The remaining notes are on the crystal's structure and ground state.", "r²SCAN can give a metal moments that are too large, or that the real one lacks, and can choose the wrong order.", "r²SCAN puts the magnetic metals Cr, Fe and Co too low in energy beside many of their compounds, so this crystal's energy above the hull may be too high."], "caution": "The crystal's structure or ground state is in some doubt; see the notes after the results.", "structure": {"cell": {"a": 2.738, "b": 10.195, "c": 7.367}, "sites": [["Co", "4c", 0, 0.0283, 0.25], ["Co", "8f", 0, 0.3658, 0.0293], ["Ge", "4c", 0, 0.7479, 0.25], ["N", "4a", 0, 0, 0]], "relaxed_in": "r²SCAN", "starting_structure": "a calculated one from the Open Quantum Materials Database"}, "ground_state": {"method": "r²SCAN", "program": "dft", "energy_above_hull_meV_per_atom": 123, "magnetic_order": "ferrimagnetic"}, "notes_on_the_results": {"notes": ["The anisotropy is not settled, since the spins' response to spin–orbit coupling comes out unstable. An unstable response may be the method's fault, or the calculated collinear order may be no minimum.", "The remaining notes are on the crystal's structure and ground state.", "In its magnetic order, a distortion shifts atoms by up to 0.04 Å, which is averaged out in the structure that is given."]}, "run_times": {"this_calculation": ["r²SCAN single point with force-theorem magnetic anisotropy, stopped by an error, 3 runs (10 atoms, 540 k-points, spin-polarised): 1.9 to 2.4 min each on 16 vCPUs (AMD EPYC), summing to 6.2 min."]}}